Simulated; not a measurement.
{"formula": "CsEuI2Cl", "space_group": "P4/mbm", "property": "band gap", "method": {"name": "HSE06, without phonons or spin–orbit coupling, but for the values that name the coupling", "program": "our DFT code", "known_error": "In our tests on three rock-salt chalcogenides of divalent europium, HSE06's gap was 1 to 1.5 eV narrower than the measured one, and we have no test on its other compounds."}, "notes": ["With divalent europium this gap depends on the code: VASP's is usually about 0.3 eV narrower than our DFT code's.", "That is with the moments along c, and is only an estimate, since a magnet's band edges may be other states in the two methods.", "The remaining notes are on the crystal's structure and ground state.", "r²SCAN can make the volume of a compound of divalent Eu 5% too small.", "r²SCAN puts europium's filled 4f states too high, so the real gap may be much wider than r²SCAN's.", "r²SCAN+rVV10 can choose the wrong magnetic order, or give one to a crystal that really has none."], "caution": "The crystal's structure or ground state is in some doubt; see the notes after the results.", "structure": {"cell": {"a": 8.977, "c": 5.534}, "sites": [["Cs", "2c", 0, 0.5, 0.5], ["Eu", "2a", 0, 0, 0], ["I", "4g", 0.235, 0.735, 0], ["Cl", "2b", 0, 0, 0.5]], "relaxed_in": "r²SCAN+rVV10", "starting_structure": "a calculated one, made by putting other elements into a structure from the Materials Project or the Crystallography Open Database and relaxing it with the learned potential PET-OMat"}, "values": {"band_gap_eV": 3.19, "gap_type": "direct", "valence_top_at": "Γ", "conduction_bottom_at": "Γ", "least_direct_gap_eV": 3.19, "band_gap_with_spin_orbit_eV": 3.01}, "ground_state": {"method": "r²SCAN+rVV10", "program": "our DFT code", "energy_above_hull_meV_per_atom": 71, "band_gap_eV": 1.14, "band_gap_with_spin_orbit_eV": 0.96, "magnetic_order": "antiferromagnetic", "kind_of_order_is_decided_in_this_method": false}, "notes_on_the_results": {"notes": ["The valence bands are as high at M, to within 0.01 eV.", "The gap with spin–orbit coupling is HSE06's, less the 0.18 eV that the coupling takes from the gap in r²SCAN+rVV10 on this structure.", "The remaining notes are on the crystal's structure and ground state.", "The magnetic order is undecided, since the lowest states are too close to rank with confidence.", "The gap depends on the order: in r²SCAN+rVV10 and on the same k-points, another state, with a net moment of 7.0 μB per formula unit, has a gap that is 0.24 eV narrower."]}, "run_times": {"this_property": ["Our DFT code, HSE06 single point with band energies (10 atoms, 16 k-points, bands at 1 k-point, spin-polarised): 30 s on 16 vCPUs (Intel Xeon)."]}}